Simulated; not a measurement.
{"formula": "Y2Sc2Sn2O", "space_group": "I4/mmm", "property": "electric field gradients and quadrupole couplings", "method": {"name": "r²SCAN", "program": "dft", "known_error": "In our tests on 74 crystals, none a known magnet or with a U, 83 quadrupole couplings lay typically 10% from the measured ones, but small ones can be far off, and in four salts with nearly degenerate d orbitals Fe's Mössbauer splittings were mostly 1.6 to 3 times too large."}, "notes": ["The gradients are for atoms at rest. Vzz is the tensor's principal value of largest size. A coupling is the size of eQVzz/h, for the isotope's tabulated quadrupole moment Q (Stone, IAEA, INDC(NDS)-0833, 2021).", "Spin–orbit coupling is left out, which can move the gradients at and beside Sn. In our tests it moved some heavy elements' by next to nothing, and Bi's in Bi₂Se₃ by over half.", "The gradients are those of the magnetic state, whose order, uneven filling of the orbitals or slight distortion can give a site a gradient or an asymmetry that the structure's symmetry forbids. Where it makes a site's atoms differ, the largest is given. An NQR line leaves out the hyperfine field of that order, which would split it."], "caution": "Some of these results are doubtful; see the notes after them.", "structure": {"cell": {"a": 4.368, "c": 16.248}, "sites": [["Y", "4e", 0, 0, 0.171], ["Sc", "4c", 0, 0.5, 0], ["Sn", "4e", 0, 0, 0.367], ["O", "2a", 0, 0, 0]], "relaxed_in": "r²SCAN", "starting_structure": "a calculated one from the Alexandria database"}, "values": {"sites": {"Y": {"Vzz_1e21_V_per_m2": 1.94, "asymmetry": 0.0}, "Sc": {"Vzz_1e21_V_per_m2": -2.61, "asymmetry": 0.24, "Vzz_axis": "at right angles to c (towards a neighbouring O)", "isotope": "45Sc", "quadrupole_coupling_size_MHz": 13.9, "highest_NQR_line_MHz": 2.96}, "Sn": {"Vzz_1e21_V_per_m2": -0.01}, "O": {"Vzz_1e21_V_per_m2": 2.4, "asymmetry": 0.0, "isotope": "17O", "quadrupole_coupling_size_MHz": 1.49, "highest_NQR_line_MHz": 0.446}}}, "ground_state": {"method": "r²SCAN", "program": "dft", "energy_above_hull_meV_per_atom": 8, "magnetic_order": "ferromagnetic"}, "notes_on_the_results": {"notes": ["At Y, Sn and O, a coarser mesh of k-points may change the gradient by up to a quarter, or by 0.04 × 10²¹ V/m² where it is small.", "At Sn the asymmetry comes out as 0.00. Only Vzz is given as a value, and it shows only that the gradient is near zero, since in a metal so small a one may be mostly the k-mesh's noise.", "The remaining notes are on the crystal's structure and ground state.", "DFT often gives a metal weak moments that the real one lacks, so this one's may not be real."]}, "run_times": {"this_property": ["r²SCAN single point with electric field gradients, 2 runs (7 atoms, spin-polarised): 41 s (1,600 k-points) and 61 s (2,700 k-points) on 16 vCPUs (AMD EPYC)."]}}